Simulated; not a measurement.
{"formula": "TiAsSe", "space_group": "Immm", "property": "surface energy and work function", "of": {"face": "(0 1 0)", "termination": "half a plane of As, with TiSe at 1.31 Å beneath it as cut"}, "method": {"name": "r²SCAN on a slab", "program": "dft", "known_error": "In our r²SCAN tests, work functions were 0.2 eV too low on average and up to 0.7 (37 faces of 16 crystals), and five elements' mean surface energies within 21% of measurement; compounds' are untested."}, "notes": ["The surface stress is rough: in our test on one face of a metal, it went from 0.8 to 1.9 N/m with the mesh and the thickness.", "The cut leaves half of one plane on each side, and a face that ends in a whole plane can have very different values.", "The cut breaks 9.4 Ti–Se (2.73 Å) and 4.7 As–As (2.47 Å) bonds per nm², for the two new faces together.", "The slab is bare and stoichiometric. A learned potential (PET-OMat) chose its cut and starting positions, from which r²SCAN relaxed it, with its middle held. A reconstruction may have been missed, and no other thickness was tried."], "structure": {"cell": {"a": 3.492, "b": 5.086, "c": 12.191}, "sites": [["Ti", "4i", 0, 0, 0.3703], ["As", "4g", 0, 0.2432, 0], ["Se", "4j", 0.5, 0, 0.2116]], "relaxed_in": "r²SCAN", "starting_structure": "a calculated one from the Alexandria database", "slab": {"atoms": 30, "thickness_A": 12.7, "surface_cell": {"a": 3.49, "b": 12.19, "gamma": 90.0}}}, "values": {"surface_energy_J_per_m2": 0.59, "work_function_eV": 5.11, "tensile_surface_stress_averaged_over_directions_N_per_m": 0.7, "outer_atoms_move_out_from_slab_middle_A": {"As": -0.01}}, "ground_state": {"method": "r²SCAN", "program": "dft", "energy_above_hull_meV_per_atom": 20, "magnetic_order": "none"}, "run_times": {"this_property": ["The learned potential PET-OMat, first guess at the structure, which DFT may not use (6 atoms): 9 s on 4 vCPUs (AMD EPYC).", "The learned potential PET-OMat, screening and relaxations of candidate slabs, 3 runs (at most 112 atoms): from 30 s (1 face) to 90 s (13 faces) on 16 vCPUs, summing to 2.6 min.", "r²SCAN relaxation in a fixed cell, 3 runs (cell with vacuum): from 26 s (30 atoms, 33 k-points, 5 steps) to 2.3 min (36 atoms, 48 k-points, 6 steps) on 16 vCPUs (Intel Xeon), summing to 3.4 min.", "r²SCAN single point, 5 runs: from 25 s (12 atoms, 968 k-points) to 86 s (36 atoms, 88 k-points, cell with vacuum) on 16 vCPUs (Intel Xeon), summing to 4.2 min.", "r²SCAN single point (6 atoms, 1,792 k-points): 2.1 min on 4 vCPUs (Intel Xeon).", "Together these used 2.9 vCPU-hours.", "These runs were for 3 cuts of its faces together."]}}